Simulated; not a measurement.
{"formula": "V2SiO4", "space_group": "Pnma", "property": "pair of antisites", "of": {"defect": "Si and V on each other's sites", "charge": 0}, "method": {"name": "r²SCAN+U (U = 1 eV on V) supercell, relaxed in a fixed cell", "program": "dft", "known_error": "It wasn't checked against measurement; in our tests larger cells changed it by up to 0.52 eV, and may change it by more where the two atoms aren't neighbours or leave their sites."}, "notes": ["Two nearby atoms of unlike elements, from among Si and V, were exchanged in an antiferromagnetic supercell of 112 atoms that repeats every 11.5 Å, and all atoms were relaxed in the fixed cell.", "Only the neutral defect was calculated, though in a crystal with a gap a charged one may cost less.", "An element's sites are numbered in the order in which the structure lists them.", "The remaining notes are on the crystal's structure and ground state.", "A non-collinear magnetic order, of which none was calculated, may be lower.", "In our tests on oxides, the gap in r²SCAN with a U missed measured ones by 0.5 eV on average, and was about as often too wide as too narrow.", "r²SCAN+U can choose the wrong magnetic order, or give one to a crystal that really has none."], "caution": "Some of these results are doubtful; see the notes after them.", "structure": {"cell": {"a": 10.484, "b": 6.076, "c": 4.862}, "sites": [["V", "4a", 0, 0, 0], ["V", "4c", 0.2274, 0.25, 0.494], ["Si", "4c", 0.4053, 0.25, 0.9281], ["O", "4c", 0.05, 0.25, 0.7066], ["O", "4c", 0.405, 0.25, 0.2605], ["O", "8d", 0.1614, 0.5362, 0.2786]], "relaxed_in": "r²SCAN+U (U = 1 eV on V)", "starting_structure": "a calculated one from the Alexandria database"}, "values": {"energy_to_exchange_two_nearby_atoms_eV": 4.79}, "ground_state": {"method": "r²SCAN+U", "program": "dft", "energy_above_hull_meV_per_atom": 27, "magnetic_order": "antiferromagnetic", "kind_of_order_is_decided_in_this_method": false}, "notes_on_the_results": {"notes": ["The cheapest pair is Si–V1 (2.75 Å), whose exchange takes 4.79 eV.", "The mean distance to the atoms that were nearest to each site goes from 1.64 to 1.91 Å with V on Si's site (4 O, which end at 1.81 to 2.01 Å) and from 2.16 to 2.10 Å with Si on V1's site (6 O, which end at 1.70 to 2.48 Å). Those atoms are each site's nearest before the swap, and needn't be so afterwards. The distances that shorten by 0.4 Å or more, to under 3.6 Å, are 2 O–Si from 2.16 to 1.70 Å and 1 O–O from 3.21 to 2.75 Å.", "The exchanged atoms' moments: V −1.3 μB, against −2.2 on its own site. Each is counted in a sphere whose size follows the atom's shortest bond, so part of a change can come from that. It has a net moment of 2.00 μB. The crystal's gap in r²SCAN+U is 2.14 eV, and the swap leaves 1.0 empty states in it, about 1.3 eV above the valence band, and 1.0 empty states in it, about 1.7 eV above the valence band. Further empty levels lie down to about 0.2 eV under the conduction band, and its filled levels lie up to about 0.2 eV above the valence band.", "With a U, electrons can settle in several states. Those beside the swap weren't fully searched, and no start moved an electron between atoms, so a lower state may have been missed.", "A learned potential (PET-OMat) gave DFT its first guesses, and found no other low minimum by pushing the atoms around this pair, leaving aside any in which it goes back. Also relaxed: Si–V1 (2.77 Å), 0.03 eV higher; Si–V2 (2.82 Å), 0.28 eV higher.", "The remaining notes are on the crystal's structure and ground state.", "The crystal lies 27 meV per atom above another structure of this formula, one from the Materials Project in space group Fd-3m.", "The magnetic order is undecided, since the lowest states are too close to rank with confidence.", "In its magnetic order, a distortion shifts atoms by up to 0.04 Å, which is averaged out in the structure that is given."]}, "run_times": {"this_property": ["The learned potential PET-OMat, relaxations of a supercell with an antisite pair (112 atoms, 3 defect positions): 2.1 min on 16 vCPUs (AMD EPYC).", "r²SCAN+U relaxation in a fixed cell, 4 runs (112 atoms, 4 k-points, spin-polarised): from 64 s (5 steps) to 1.8 min (8 steps) on 16 vCPUs (AMD EPYC), summing to 6.0 min.", "r²SCAN+U single point, 6 runs (spin-polarised): from 15 s (28 atoms, 64 k-points) to 2.2 min (112 atoms, 16 k-points) on 16 vCPUs (AMD EPYC), summing to 7.0 min.", "r²SCAN+U single point (28 atoms, 16 k-points, spin-polarised): 37 s on 4 vCPUs (Intel Xeon).", "Together these used 4.1 vCPU-hours.", "Its runs, timed or not, include those on the perfect crystal."]}}